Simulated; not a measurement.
{"formula": "Ti3Mo3Ga2", "space_group": "R32", "property": "relaxed structure and formation energy", "method": {"name": "r²SCAN", "program": "dft", "known_error": "On alloys and other crystals with few anions or none in our tests, it missed measured formation enthalpies by 0.05 eV per atom and volumes by 1.5% on average. Its competing phases and elements may have used any of our builds. Put on one zero, their energies agreed within 0.13 meV per atom in nine of ten, but about one magnetic run in fifty ended in another state."}, "notes": ["A learned potential took the relaxation's first steps, and DFT finished it. No distortion of lower symmetry was looked for, except any that an order of spins or orbitals brings, so the crystal may be unstable against one.", "The hull is built from a list of measured and predicted phases of these elements, in the same method. Most of those were relaxed by a learned potential and then loosely by DFT, which in a few left the potential's cell as it was.", "In our tests the cohesive energies of 22 transition metals missed by 0.4 eV per atom on average, and a compound carries its elements' errors in proportion.", "The states at the Fermi level are averaged over about 0.1 eV.", "The formation energy is relative to ω-Ti (lower in r²SCAN than its usual form), bcc Mo and α-Ga.", "Our list of phases has no other structure of this formula, so none was compared."], "caution": "Some of these results are doubtful; see the notes after them.", "structure": {"cell": {"a": 7.067, "c": 8.584}, "sites": [["Ti", "9d", 0.7358, 0, 0], ["Mo", "9e", 0.2491, 0, 0.5], ["Ga", "6c", 0, 0, 0.2489]], "relaxed_in": "r²SCAN", "before_relaxation": {"source": "a calculated one from the Open Quantum Materials Database", "space_group": "R32", "cell": {"a": 7.098, "c": 8.599}, "sites": [["Ti", "9d", 0.7348, 0, 0], ["Mo", "9e", 0.25, 0, 0.5], ["Ga", "6c", 0, 0, 0.2489]]}}, "values": {"formation_energy_eV_per_atom": -0.309, "energy_above_hull_meV_per_atom": 66, "cohesive_energy_eV_per_atom": 4.89, "band_gap_eV": 0.0, "states_at_fermi_level_per_eV_per_atom": 0.92, "unenhanced_sommerfeld_coefficient_mJ_per_K2_per_mol_of_atoms": 2.17, "density_g_per_cm3": 7.66, "volume_Å3_per_atom": 15.47, "magnetic_order": "ferromagnetic", "kind_of_order_is_decided_in_this_method": false, "net_moment_μB_per_formula_unit": 0.51, "dimensions_of_bonding": 3, "is_polar": false, "nearest_neighbours_Å": {"Ti–Mo": 2.49, "Ti–Ga": 2.73}, "neighbours": {"Ti": "6 Mo (2 at 2.49, 2 at 2.97 and 2 at 3.09 Å), 4 Ga (2 at 2.73 and 2 at 2.84 Å) and 4 Ti (2 at 2.98 and 2 at 3.23 Å)", "Mo": "6 Ti (2 at 2.49, 2 at 2.97 and 2 at 3.09 Å), 4 Ga (2 at 2.78 and 2 at 2.79 Å) and 4 Mo (2 at 3.04 and 2 at 3.05 Å)", "Ga": "6 Ti (3 at 2.73 and 3 at 2.84 Å) and 6 Mo (3 at 2.78 and 3 at 2.79 Å) [icosahedron]"}, "lowest_mixture_of_other_formulas": [{"formula": "Ti3MoGa2", "space_group": "Cmmm", "share_of_atoms": 0.662, "formation_energy_eV_per_atom": -0.488, "structure_is_from": "Alexandria"}, {"formula": "TiMo4", "space_group": "R-3m", "share_of_atoms": 0.221, "formation_energy_eV_per_atom": -0.137, "structure_is_from": "OQMD"}, {"formula": "Mo3Ga", "space_group": "Pm-3n", "share_of_atoms": 0.118, "formation_energy_eV_per_atom": -0.187, "structure_is_from": "the Materials Project"}], "energy_above_that_mixture_meV_per_atom": 66}, "notes_on_the_results": {"notes": ["The magnetic order is undecided, since the lowest states are too close to rank with confidence. DFT often gives a metal weak moments that the real one lacks, so this one's may not be real."]}, "run_times": {"relaxation_and_ground_state": ["The learned potential PET-MAD, first guess at the structure, which DFT may not use (8 atoms): 14 s on 4 vCPUs (Intel Xeon).", "r²SCAN single point, 7 runs (8 atoms): from 11 s (108 k-points, spin-polarised) to 45 s (686 k-points, spin-polarised) on 4 vCPUs (AMD EPYC), summing to 2.5 min.", "r²SCAN single point, 5 runs (spin-polarised, light settings): from 11 s to 32 s (both of those: 16 atoms, 6×6×6 k-mesh) on 16 vCPUs (AMD EPYC), summing to 1.7 min.", "r²SCAN relaxation, 2 runs (8 atoms, 500 k-points): 8 s (4 steps) and 21 s (spin-polarised, 6 steps) on 16 vCPUs (AMD EPYC).", "r²SCAN single point with band energies (8 atoms, 686 k-points, bands at 213 k-points, spin-polarised): 21 s on 16 vCPUs (AMD EPYC).", "Together these used 52 vCPU-minutes."]}}